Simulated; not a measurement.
{"formula": "La2Hf2O7", "space_group": "Fd-3m", "property": "point defect", "of": {"defect": "Co on Hf's site"}, "method": {"name": "r²SCAN supercell at one k-point, searched from several starting structures in PBEsol, corrected for its size, and set against HSE06's band edges", "program": "VASP 6.6.1, with our DFT code for the band edges and the permittivity, and pydefect 0.10.1 for the correction", "known_error": "Twenty-nine levels of Ti to Cu, nearly all in tetrahedral semiconductors, were 0.2 eV from measured ones on average, but both in gaps of over 3.5 eV were 0.8 too high; formation energies were 0.5 eV off for Schottky and Frenkel pairs, nearly all in halides, and a like calculation of neutral oxygen vacancies was 0.8 eV off."}, "notes": ["The band edges are HSE06's, by our DFT code, 6.0 eV apart. Aligned by the mean electrostatic potential, HSE06's valence-band top lies 0.73 eV below r²SCAN's, and its conduction-band bottom 0.39 eV above r²SCAN's, whose gap is 4.86 eV with the supercell's settings. These values leave out spin–orbit coupling, which narrows the ground state's gap by 0.06 eV. Unless it is said below, a deep level stays put while those edges move, so its depth changes by that edge's shift.", "Only the nearest neighbours are listed, so longer bonds may be left out.", "The remaining notes are on the crystal's structure and ground state.", "The gap in r²SCAN is typically 20 to 30% too narrow, by our tests."], "caution": "Some of these results are doubtful; see the notes after them.", "structure": {"origin_choice": 2, "cell": {"a": 10.773}, "sites": [["La", "16c", 0, 0, 0], ["Hf", "16d", 0.5, 0.5, 0.5], ["O", "8a", 0.125, 0.125, 0.125], ["O", "48f", 0.42, 0.125, 0.125]], "relaxed_in": "r²SCAN", "starting_structure": "a calculated one from the Materials Project"}, "values": {"stable_charges": null, "transition_levels": null}, "ground_state": {"method": "r²SCAN", "program": "our DFT code", "energy_above_hull_meV_per_atom": 0, "magnetic_order": "none"}, "notes_on_the_results": {"notes": ["Charges from +3 to −3 were calculated, in a supercell of 88 atoms whose images lie 10.8 Å apart. There, at one mean-value k-point, away from Γ, VASP relaxed 32 defect structures with PBEsol, and then, with r²SCAN, the best at each charge that the defect held. A relaxation stops, often at its first step in the second functional, once it is predicted to gain under 4 meV more in the first or 8 meV in the second, and that gain is counted. One that runs out of steps may have up to 50 meV left. The size correction (after Kumagai and Oba) uses a static permittivity of 27.", "The defect's levels aren't settled, since at a charge of +3 a run didn't finish or didn't settle.", "The study goes on without counting those runs of the defect, so none of the numbers below is settled. As the Fermi level rises through the gap, the defect's charge goes from +3 to +2, then +1, then 0, then −1, then −2, then −3. (+3/+2) lies 0.77 eV above the valence-band top and 5.21 eV below the conduction-band bottom. (+2/+1) lies 0.84 eV above the valence-band top and 5.15 eV below the conduction-band bottom. (+1/0) lies 1.35 eV above the valence-band top and 4.63 eV below the conduction-band bottom. (0/−1) lies 2.00 eV above the valence-band top and 3.98 eV below the conduction-band bottom. (−1/−2) lies 2.83 eV above the valence-band top and 3.15 eV below the conduction-band bottom. (−2/−3) lies 5.10 eV above the valence-band top and 0.88 eV below the conduction-band bottom.", "At a charge of −1, with four unpaired electrons and 79% of the atoms' spin on one Co, it has 6 O at 2.00 to 2.12 Å, where Hf had 6 O at 2.09 Å. At a charge of −2, with three unpaired electrons and 91% of the atoms' spin on one Co, it has 6 O at 2.16 Å, where Hf had 6 O at 2.09 Å. At a charge of 0, with one unpaired electron and 89% of the atoms' spin on one Co, it has 6 O at 1.93 to 1.96 Å, where Hf had 6 O at 2.09 Å. At a charge of +1, with two unpaired electrons and 85% of the atoms' spin on one Co, it has 6 O at 1.92 Å, where Hf had 6 O at 2.09 Å. At a charge of −3, with two unpaired electrons and 90% of the atoms' spin on one Co, it has 3 O at 2.06 Å, where Hf had 6 O at 2.09 Å (of which 3 O are now 2.55 Å away), and lies 0.5 Å off the site.", "Formation energy, not settled: 0.99 eV with the Fermi level in mid-gap (−0.81 eV at the valence-band top and −5.87 eV at the conduction-band bottom), under the conditions of growth that favour the defect most, with chemical potentials, counted from the elements at 0 K, of −1.75 eV for Co and −9.62 eV for Hf, in equilibrium with O₂ gas at 1000 K and 1 bar and solid LaCoO₃ from the Materials Project. Where the energy is below zero, the defect would form until it had moved the Fermi level.", "At a charge of −1 the defect can capture an electron from the conduction-band bottom, which frees 3.15 eV. Its luminescence isn't settled, since its levels aren't, so these numbers are only for information. The atoms then move, by 1.8 amu^½ Å in mass-weighted distance, and give 0.94 eV to phonons, so the emission peaks at 2.21 eV. Of that relaxation, 0.33 eV is the correction for the cell's size, mostly for the ions' polarisation beyond it. The motion and its forces are only those within the cell. By the forces that set off that motion, the phonons' mean energy is 63 meV, and so the Huang–Rhys factor is 15. That makes the band 0.57 eV wide at half its height in the cold, and 0.62 eV at 300 K. The two states' parabolas cross 1.3 eV up, which is the classical barrier to capture without light. Any error in HSE06's gap passes into these energies.", "At a charge of +3 at least one starting structure didn't settle, or rearranged the whole cell, and is left out. Where Co has a partly filled d or f shell, its levels are less sure, since r²SCAN misplaces such a shell. Much of the conduction-band bottom lies on La, whose 4f levels r²SCAN misplaces, so the defect's levels are less sure than usual.", "The remaining notes are on the crystal's structure and ground state.", "Learned potentials relaxed some other structures of this formula and put them higher, and DFT didn't calculate them, so one may still be lower."]}, "run_times": {"this_property": ["Our DFT code, HSE06 single point with band energies (22 atoms, 16 k-points, bands at 1 k-point): 55 s on 16 vCPUs (AMD EPYC).", "Our DFT code, r²SCAN single point with band energies (22 atoms, 4×4×4 k-mesh, bands at 4 k-points): 9 s on 4 vCPUs (AMD EPYC).", "Our DFT code, r²SCAN DFPT Γ-point phonons, permittivity and Born charges with their ground state (22 atoms, 3×3×3 k-mesh, further k-points of its own for the field's response): 45 s on 16 vCPUs (AMD EPYC).", "pydefect, finite-size charge corrections, 38 runs: 2 to 4 s each on 4 vCPUs, summing to 88 s.", "Its runs, timed or not, include those on the perfect crystal, and any on an element, but not those behind its hull of competing phases."]}}